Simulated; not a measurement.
{"material": "amorphous Hf₄₄Y₃₅Ti₂₁ oxide", "nominal_atomic_percent": {"Hf": 15.58, "O": 64.6, "Ti": 7.43, "Y": 12.39}, "how_its_cells_were_made": "The learned potential PET-MAD-S 1.6 cooled 6 melts of about 98 atoms (starting temperature 3900 to 4500 K) at 86 to 99 K/ps, with its pressure corrected to DFT's, to 45% of their starting temperature, and then to 300 K in a few ps. VASP, in r²SCAN+rVV10 without spin, then relaxed each glass's atoms and volume at 0 K. Springs kept the hot anions from pairing. So fast a quench leaves more disorder than a real glass has, and the composition may really crystallise or unmix.", "cells": 6, "density": {"method": "The volume that VASP's r²SCAN+rVV10 gave after the learned potential's quench.", "known_error": "It was 4% from the measured density (root mean square) in 45 oxide glasses and dense films.", "g_per_cm3": 6.96}, "thermal_conductivity": {"method": "Calculated by the harmonic theory of Allen and Feldman, in r²SCAN+rVV10 without spin, by our plane-wave PAW DFT code. That relaxed each cell's atoms again at its volume, to 0.003 eV/Å, and found its force constants by perturbation theory, at 500 eV and Γ. They were interpolated to 4×4×4 wavevectors, with the long-ranged forces of the Born charges. A mode's diffusivity sums its couplings to the others by the heat flux, and we gave that sum's delta function a Gaussian's standard deviation of 1.1 to 1.2 meV, which is four spacings of the lower half of the modes. The modes have Bose–Einstein statistics, and the structure is frozen at every temperature. Anharmonicity, the long free paths of sound waves, any electrons' heat and a film's interfaces are left out.", "known_error": "It usually reads low, and it failed its check on films. For about 55 bulk oxide glasses at room temperature, it gave a median 0.8 of the measured value, and 0.65 to 1.1 for eight in ten. About a quarter of those were measured as diffusivities, which we multiplied by our own heat capacities. For 19 oxide and nitride films the median was 0.8 too, but that range was 0.5 to 1.6, and it predicted the changes between one laboratory's films no better than assuming none. In–Zn and In–Ga–Zn oxides read 0.45 to 0.75, and no oxide of Hf or Zr could be checked. Other temperatures are nearly unchecked, and the cold values can be much lower still, as Si₃N₄'s was at 100 K.", "numerical_tests": "In tests on three to fourteen oxide cells each, other k-points, a higher cutoff or HSE06 moved the value at 300 K by under 2%. Twice the atoms moved Al₂O₃'s by 2%, and SiO₂'s by −1 ± 8%. VASP's force constants, with our own sum, agreed within 3% in two cells.", "at_300_k_w_per_m_k": 0.866, "its_standard_error_over_the_cells": 0.01, "by_cell_at_300_k_w_per_m_k": {"1": 0.838, "2": 0.851, "3": 0.851, "4": 0.884, "5": 0.901, "6": 0.87}, "thermal_diffusivity_at_300_k_mm2_per_s": 0.344, "by_temperature_w_per_m_k": {"100 K": 0.421, "150 K": 0.589, "200 K": 0.713, "250 K": 0.802, "300 K": 0.866, "400 K": 0.945, "500 K": 0.988, "600 K": 1.01}}, "minimum_thermal_conductivity": {"method": "Cahill and Pohl's formula, for comparison, with the speeds of sound from Voigt's averages of VASP's r²SCAN+rVV10 elastic constants. For those a learned potential proposed how the ions follow a strain.", "known_error": "For about 75 oxides and nitrides, the value at 300 K was a median 1.0 times the measured one, and 0.7 to 1.6 for eight in ten. Such cells' Young's moduli average about a fifth under the measured ones, so the speeds are probably a tenth low.", "longitudinal_and_transverse_speeds_km_per_s": [5.19, 2.7], "at_300_k_w_per_m_k": 0.97, "at_high_temperature_w_per_m_k": 1.1}, "thermodynamics": {"method": "Our harmonic sums over the same r²SCAN+rVV10 modes of our DFT code, at constant volume.", "known_error": "They weren't checked against measurements. They leave out anharmonicity, expansion, the glass transition and the configurational entropy.", "heat_capacity_j_per_g_k": {"100 K": 0.148, "150 K": 0.226, "200 K": 0.286, "250 K": 0.33, "300 K": 0.362, "400 K": 0.402, "500 K": 0.425, "600 K": 0.439}, "vibrational_entropy_at_300_k_j_per_k_and_mole_of_atoms": 19.9, "zero_point_energy_mev_per_atom": 66.8}, "vibrations": {"method": "Our sums over the same harmonic r²SCAN+rVV10 modes and Allen–Feldman diffusivities of our DFT code, with the cells pooled. A participation ratio is 1 where all atoms share a mode's energy equally.", "known_error": "They weren't checked against measurements. In four cells of various glasses, VASP's wavenumbers agreed within about 5 cm⁻¹ (root mean square). So small a cell describes the lowest band poorly, and overstates a localised mode's participation ratio.", "columns": ["per cent of the modes", "their mean diffusivity in mm²/s", "per cent of the conductivity at 300 K", "their mean participation ratio at Γ", "per cent of the infrared intensity at Γ, by the Born charges of every cell"], "by_wavenumber_per_cm": {"0 to 50": [1.5, 0.933, 5.4, 0.19, 0.3], "50 to 100": [7.1, 0.523, 14.0, 0.24, 0.9], "100 to 150": [9.9, 0.396, 14.5, 0.26, 1.7], "150 to 200": [8.9, 0.361, 11.5, 0.34, 3.7], "200 to 250": [8.7, 0.311, 9.4, 0.38, 7.1], "250 to 300": [8.2, 0.284, 7.7, 0.39, 11.9], "300 to 350": [7.6, 0.272, 6.5, 0.37, 11.8], "350 to 400": [7.6, 0.294, 6.5, 0.36, 12.9], "400 to 450": [7.3, 0.303, 6.0, 0.35, 13.2], "450 to 500": [7.1, 0.295, 5.2, 0.33, 9.7], "500 to 550": [6.3, 0.279, 4.0, 0.3, 8.3], "550 to 600": [5.4, 0.294, 3.3, 0.3, 5.7], "600 to 650": [4.2, 0.292, 2.3, 0.28, 5.1], "650 to 700": [3.1, 0.296, 1.6, 0.26, 2.4], "700 to 750": [3.2, 0.241, 1.2, 0.21, 2.1], "750 to 800": [2.4, 0.185, 0.6, 0.15, 1.4], "800 to 850": [1.2, 0.113, 0.2, 0.08, 1.0], "850 to 900": [0.3, 0.109, 0.0, 0.04, 0.7]}}, "dielectric_response": {"method": "Perturbation theory in r²SCAN+rVV10 by our DFT code, on a shifted 2×2×2 mesh, with the ions' part from the harmonic modes at Γ. One soft mode can dominate that part in a cell, so these are medians over every cell.", "known_error": "These weren't themselves checked against measurements. In 356 oxide cells both constants were a median 2% above those of a method in VASP, whose static constant erred by about 25% against measured oxides. That one was 1.6 to 1.8 times too high for five of nine films with much La or Zr, and only 0.4 to 0.6 of the four highest measured constants, those of Nb₂O₅, SrTa₂O₆, LaLuO₃ and a bismuth borate.", "electronic_dielectric_constant": 4.44, "static_dielectric_constant": 21.8, "mean_born_charges_e": {"Hf": 4.96, "O": -2.48, "Ti": 4.6, "Y": 3.95}}, "run_times": ["r²SCAN+rVV10 relaxation, perturbation theory with a field and Allen–Feldman sums in our DFT code, 6 runs (96 to 99 atoms): 605 to 805 s each on 16 vCPUs (AMD EPYC)."]}